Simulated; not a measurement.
{"formula": "Tm2S3", "space_group": "Ia-3", "property": "relaxed structure and ground state", "method": {"name": "vdW-DF-cx", "program": "VASP 6.6.1", "in_general": "The crystal is relaxed with density functional theory in VASP, a plane-wave PAW code, using vdW-DF-cx, a nonlocal van der Waals functional, with spin. DFT starts from a learned potential's guess (PET-MAD or PET-OMat) where that lies near the starting structure, and from the starting structure too where the guess goes far. A few collinear magnetic orders are tried wherever a moment survives, and the relaxation keeps the starting symmetry unless such an order lowers it. All this is at 0 K, for perfectly ordered crystals, without zero-point energy, spin–orbit coupling or a Hubbard U. VASP gives the energies, forces and stresses, and our own optimiser moves the atoms and the cell, with the stress corrected for the finite cutoff.", "caveats": ["Tm's empty 4f level may really lie below the conduction band, and narrow the gap.", "Holding 4f in the core can leave false steps in formation energy against La and Lu, which keep it in the valence. We haven't measured them in vdW-DF-cx. A frozen 4f shell overstates the lanthanides' contraction. In our r²SCAN tests against measured cells, insulators' volumes were typically 2% too large with Pr or Nd and 1 to 2% too small with Dy to Tm, against 0.5% too large with Y, La or Lu.", "Our PAW files hold the 4f electrons of Tm in the core, as those of a trivalent ion, so its 4f moments and levels are left out unless a method treats that shell by name."]}, "notes": ["Tm is calculated as trivalent, with its 4f electrons held in the core, so their moment and levels are left out."], "values": {"volume_Å3_per_atom": 23.88, "density_g_per_cm3": 6.04, "formation_energy_eV_per_atom": -2.157, "band_gap_eV": 2.15, "least_direct_gap_eV": 2.15, "magnetic_order_without_4f_moments": "none"}, "structure": {"cell": {"a": 12.408}, "sites": [["Tm", "8a", 0, 0, 0], ["Tm", "24d", 0.2998, 0, 0.25], ["S", "48e", 0.0881, 0.1446, 0.6333]], "relaxed_in": "vdW-DF-cx", "starting_structure": "a measured one from the Crystallography Open Database", "before_relaxation": {"space_group": "Ia-3", "cell": {"a": 12.489}, "sites": [["Tm", "8a", 0, 0, 0], ["Tm", "24d", 0.2978, 0, 0.25], ["S", "48e", 0.0891, 0.1438, 0.6334]]}}, "measured": ["Measured at an unlisted temperature: a = 12.489 Å (Zhurnal Neorganicheskoi Khimii 35, 869, 1990; COD 1537163). The relaxed volume is 1.9% smaller. In the measured cell, the relaxed fractional coordinates put every atom within 0.03 Å of its measured place."], "notes_on_the_results": {"notes": ["Relaxed Tm₂S₃: space group Ia-3, 40 atoms in the primitive cell, 23.88 Å³ per atom, 6.04 g/cm³", "Neighbours: Tm1 has 6 S at 2.67 Å [TmS₆ octahedron, angles 84 to 96°]. Tm2 has 6 S (2 at 2.68 and 4 at 2.69 Å). S has 4 Tm (1 at 2.67, 1 at 2.68 and 2 at 2.69 Å). The shortest Tm–Tm distance is 3.97 Å.", "Formation energy: −2.157 eV per atom, from hcp Tm (space group P6_3/mmc) and orthorhombic S₈ (space group Fddd).", "Holding 4f in the core can leave false steps in formation energy against La and Lu, which keep it in the valence. We haven't measured them in vdW-DF-cx. A frozen 4f shell overstates the lanthanides' contraction. In our r²SCAN tests against measured cells, insulators' volumes were typically 2% too large with Pr or Nd and 1 to 2% too small with Dy to Tm, against 0.5% too large with Y, La or Lu. Tm's empty 4f level may really lie below the conduction band, and narrow the gap.", "Magnetism: no moments survive from a start with parallel spins. Tm's 4f moment is left out, since its 4f electrons are held in the core.", "Band gap (vdW-DF-cx): 2.15 eV, direct, at Γ."]}, "run_times": {"this_calculation": ["The learned potential PET-OMat, first guess at the structure, which DFT may not use (40 atoms): 7 s on 4 vCPUs (Intel Xeon).", "VASP, vdW-DF-cx single point, 2 runs (40 atoms): 1.9 min (2×2×2 k-mesh, spin-polarised, light settings) and 2.0 min (3×3×3 k-mesh) on 32 vCPUs (Intel Xeon).", "The learned potential PET-OMat, finite-difference Hessian to precondition DFT's relaxation (40 atoms): 10 s on 4 vCPUs (Intel Xeon).", "VASP, vdW-DF-cx relaxation (40 atoms, 2×2×2 k-mesh, 3 steps): 4.0 min on 32 vCPUs (Intel Xeon).", "VASP, vdW-DF-cx single point with band energies (40 atoms, 3×3×3 k-mesh, bands at 10 k-points): 3.9 min on 32 vCPUs (AMD EPYC).", "Together these used 6.3 vCPU-hours."]}}